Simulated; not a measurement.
{"formula": "ScV2Ga4", "space_group": "I4/mmm", "property": "electron–phonon coupling and superconductivity", "method": {"name": "An attempt at harmonic phonons and their coupling to the electrons by linear response in r²SCAN, without spin–orbit coupling, and then at the isotropic Eliashberg equations, with an assumed μ* of 0.13, the conventional value (arXiv:cond-mat/9604124), which we take at the phonons' root mean square energy", "program": "dft", "known_error": "In our tests on 39 superconductors it gave 0.3 to 5.5 times the measured transition temperature, and typically 1.3 times, on 20 its λ was typically 1.5 times the value inferred from experiment, and a few metals that hardly superconduct, or don't, got transitions of up to 12 K."}, "caution": "Some of these results are doubtful; see the notes after them.", "values": {"electron_phonon_coupling_lambda": null, "superconducting_temperature_K": null}, "structure": {"cell": {"a": 6.468, "c": 5.24}, "sites": [["Sc", "2a", 0, 0, 0], ["V", "4d", 0, 0.5, 0.25], ["Ga", "8h", 0.301, 0.301, 0]], "relaxed_in": "r²SCAN", "starting_structure": "a calculated one from the Materials Project"}, "ground_state": {"method": "r²SCAN", "program": "dft", "energy_above_hull_meV_per_atom": 0, "magnetic_order": "antiferromagnetic"}, "notes_on_the_results": {"notes": ["No value is given. The ground state has moments, which a run in PBEsol didn't keep, and this calculation is of the crystal without them.", "The run's numbers follow all the same. They may be far off.", "The DFT code relaxed the crystal again in r²SCAN, where its volume is 2.3% smaller. Linear response gave its harmonic phonons and their coupling to the electrons, on a mesh that stands for a supercell 15 Å wide. The electrons' smearing of 0.4 eV, with which the phonons were calculated, can hide a weak charge-density wave. For the sums over the Fermi surface, the phonons and their coupling were interpolated onto a much denser mesh.", "Coupling: λ = 0.27, with 0.43 states per eV per atom at r²SCAN's Fermi level. The phonons that couple have a logarithmic mean of 21.4 meV and a root mean square of 24.6 meV, so λ⟨ω²⟩ = 165 meV². That product goes inversely as the mass of the atoms that move, so it weighs light atoms most, and compares the strength of scattering only between crystals of like masses. The highest phonon is 38.5 meV.", "Phonons under 21.9 meV give half of λ. By wavevector, the 43% of the zone that couples most strongly gives half. The three lowest of the 21 branches give 18%. By the atoms that move, Sc gives 0.04, V gives 0.08 and Ga gives 0.15.", "Transition: the isotropic Eliashberg equations give none down to 0.1 K with an assumed repulsion of μ* = 0.13, or even 0.10.", "The coupling makes the electrons 1 + λ = 1.27 times as heavy, and with that their heat capacity over the temperature is γ = 9.08 mJ/(mol K²) per formula unit. The bands alone give a plasma energy of E = 3.3 eV and a Fermi speed of v = 0.39 × 10⁶ m/s, in the mean over directions. With no isotropic transition, no gap, penetration depth or coherence length is given.", "With an eighth of the points on the mesh for the Fermi surface, λ comes out 2% lower. The full mesh's density of states is within 3% of the converged one. The phonons' own mesh wasn't refined. The phonons were calculated directly at none of the wavevectors that would double the primitive cell, so an instability there could be missed.", "The remaining notes are on the crystal's structure and ground state.", "Only some starts reach its moments, and DFT often gives such a metal moments that the real one lacks, so this one's may not be real."]}, "run_times": {"this_property": ["r²SCAN single point, 2 runs (7 atoms): 5 s (96 k-points) and 8 s (864 k-points) on 4 vCPUs (AMD EPYC).", "r²SCAN relaxation (7 atoms, 7×7×7 k-mesh, 5 steps): 10 s on 4 vCPUs (AMD EPYC).", "r²SCAN DFPT electron–phonon coupling with its ground state, Boltzmann resistivity and Eliashberg equations (7 atoms, 6×6×6 k-mesh, 3×3×3 q-mesh, 16×16×16 fine k- and q-mesh): 3.5 min on 60 vCPUs (AMD EPYC).", "Together these used 3.5 vCPU-hours."]}}